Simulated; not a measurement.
{"formula": "Ba2MgB2S6", "space_group": "R-3m", "property": "lattice thermal conductivity", "of": {"temperature_K": 300}, "method": {"name": "harmonic phonons by finite displacements in r²SCAN", "program": "Our DFT code for the forces and phonopy 4.13 for the interpolation, with our own scripts for the force constants and sums", "known_error": "In our tests of r²SCAN, 11 of 136 crystals with a measured structure had an imaginary mode, and in 7 crystals whose lowest mode was at 20i to 73i cm⁻¹, VASP's lay within 9 cm⁻¹ of it."}, "caution": "Some of these results are doubtful; see the notes after them.", "structure": {"cell": {"a": 6.543, "c": 20.086}, "sites": [["Ba", "6c", 0, 0, 0.2274], ["Mg", "3a", 0, 0, 0], ["B", "6c", 0, 0, 0.4139], ["S", "18h", 0.1603, 0.8397, 0.5828]], "relaxed_in": "r²SCAN", "starting_structure": "a calculated one from the Open Quantum Materials Database"}, "values": {"conductivity_W_per_m_K": null}, "ground_state": {"method": "r²SCAN", "program": "our DFT code", "energy_above_hull_meV_per_atom": 73, "magnetic_order": "none"}, "notes_on_the_results": {"notes": ["No conductivity was calculated, since the Boltzmann equation needs every phonon to be real.", "There are imaginary modes at 2 of the 4 wavevectors that were calculated. The lowest calculated mode is 51i cm⁻¹ at Γ. It has 77% of its kinetic energy on S and 18% on Ba. S moves furthest. So the crystal would distort at 0 K, unless zero-point motion prevents it. Heat can make such a structure stable, which harmonic phonons can't show.", "The remaining notes are on the crystal's structure and ground state.", "At its size, the gap in r²SCAN is typically 20 to 40% too narrow, by our tests, and can be under half the real one."]}, "run_times": {"this_property": ["Our DFT code, r²SCAN single point (11 atoms, 128 k-points): 19 s on 4 vCPUs (Intel Xeon).", "Our DFT code, r²SCAN single point, 39 runs: from 9 s (11 atoms, 128 k-points) to 35 s (22 atoms, 64 k-points) on 16 vCPUs, summing to 11 min.", "Our DFT code, r²SCAN DFPT permittivity and Born charges with their ground state (11 atoms, 108 k-points, further k-points of its own for the field's response): 15 s on 16 vCPUs (AMD EPYC).", "phonopy, phonon spectrum and thermal properties from given force constants (11 atoms): 3 s on 4 vCPUs (AMD EPYC).", "phonopy, phonon density of states from given force constants (11 atoms): 2 s on 4 vCPUs (AMD EPYC).", "Together these used 3.1 vCPU-hours."]}}